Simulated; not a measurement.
{"formula": "Ni9GaSn2", "space_group": "P4/mmm", "property": "orbital make-up of the electronic states", "method": {"name": "r²SCAN, with Löwdin's projections of the states", "program": "our DFT code", "known_error": "In our tests on 61 crystals, our DFT code and VASP agreed within 0.05 eV on a centre and 1 point on a share nine times in ten, but another choice of orbitals often changes a share by 10 to 60% of itself, and typically moves a centre by 0.1 eV, or by 0.3 for an early metal's d and 0.7 for a metal's p."}, "notes": ["Our DFT code projects the states on free atoms' orbitals, made orthogonal by Löwdin's method, and our own script averages over energy, so counts and shares are approximate.", "A shell's centre is the mean energy of the middle 80% of its filled states, over all its element's atoms, and its marks are the means around their 10% and 90% points. Its count includes its share of the bonds, so a formally empty shell has one too.", "Energies are from the Fermi level, and states are counted down to −12 eV, or −17 for Ga 4s, Ga 4p, Sn 5s and Sn 5p. A shell may have gaps between its marks, so its centre is a mean and needn't be a level. Weight in a distant band can pull a mark far out, and the centre too.", "Densities of states are of both spins, and are converged to about 5%, except beside narrow peaks and in dips. Those at the Fermi level are averaged over about 0.1 eV, so beside a steep edge they take in its tail.", "The rest of the states lies in shells that aren't named, such as most elements' outer s, or in no orbital, as between the atoms. Most metals' empty p shells aren't projected on, so their neighbours' counts and shares take in part of that weight.", "These states are calculated without spin–orbit coupling, which would split Sn 5p.", "The remaining notes are on the crystal's structure and ground state.", "r²SCAN can give a metal moments that are too large, or that the real one lacks, and can choose the wrong order."], "caution": "The crystal's structure or ground state is in some doubt; see the notes after the results.", "structure": {"cell": {"a": 3.653, "c": 10.851}, "sites": [["Ni", "1a", 0, 0, 0], ["Ni", "2e", 0, 0.5, 0.5], ["Ni", "2g", 0, 0, 0.3288], ["Ni", "4i", 0, 0.5, 0.1551], ["Ga", "1c", 0.5, 0.5, 0], ["Sn", "2h", 0.5, 0.5, 0.3279]], "relaxed_in": "r²SCAN", "starting_structure": "a calculated one from the Alexandria database"}, "values": {"filled_shells": {"Ni 3d": {"electrons_per_atom": 8.9, "centre_eV": -1.83, "lower_mark_eV": -3.6, "upper_mark_eV": -0.6}, "Ga 4s": {"electrons_per_atom": 1.3, "centre_eV": -7.34, "lower_mark_eV": -9.7, "upper_mark_eV": -2.0}, "Ga 4p": {"electrons_per_atom": 2.5, "centre_eV": -4.29, "lower_mark_eV": -7.4, "upper_mark_eV": -1.8}, "Sn 5s": {"electrons_per_atom": 1.5, "centre_eV": -8.5, "lower_mark_eV": -10.7, "upper_mark_eV": -2.8}, "Sn 5p": {"electrons_per_atom": 2.9, "centre_eV": -4.55, "lower_mark_eV": -7.3, "upper_mark_eV": -2.1}}, "states_at_the_fermi_level_per_eV_per_atom": 0.5, "mean_states_per_eV_per_atom_in_ranges_from_the_fermi_level": {"−1.5 to 0 eV": 2.15, "−0.3 to 0 eV": 0.8, "0 to 0.3 eV": 0.46, "0 to 1.5 eV": 0.43}, "shares_at_the_fermi_level_percent": {"Ni 3d": 87, "Sn 5p": 4, "Sn 5s": 3, "Ga 4p": 2, "Ga 4s": 1, "the rest": 4}, "states_at_the_fermi_level_per_eV_per_atom_of_its_element": {"Ni 3d": 0.58, "Ga 4s": 0.047, "Ga 4p": 0.12, "Sn 5s": 0.076, "Sn 5p": 0.11}}, "ground_state": {"method": "r²SCAN", "program": "our DFT code", "energy_above_hull_meV_per_atom": 9, "magnetic_order": "antiferromagnetic", "kind_of_order_is_decided_in_this_method": false}, "notes_on_the_results": {"notes": ["Within 1.5 eV of the Fermi level the density of states, per eV and atom and averaged over about 0.1 eV, is highest (3.62) at −1.15 eV. It stays above half of that from −1.48 to −0.58 eV. Within 1.5 eV of the Fermi level it is lowest (0.31) at +0.40 eV.", "The remaining notes are on the crystal's structure and ground state.", "The magnetic order is undecided, since the lowest states are too close to rank with confidence."]}, "run_times": {"this_property": ["Our DFT code, r²SCAN single point with density of states (24 atoms, 300 k-points, 972-point k-mesh for the density of states, spin-polarised): 1.7 min on 16 vCPUs (AMD EPYC)."]}}